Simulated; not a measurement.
{"formula": "BaMo3O10", "space_group": "P2_1/c", "property": "a calculation that gave no result", "of": {"calculation": "a search for hops corrected by DFT", "settings": {"ion": "O", "by": "vacancy", "directions": 1}}, "method": {"name": "a search for hops corrected by DFT, for the crystal as relaxed in r²SCAN", "program": "UPET 0.3.1, and the DFT code"}, "notes": ["The remaining notes are on the crystal's structure and ground state.", "The gap in r²SCAN is typically 20 to 30% too narrow, by our tests."], "structure": {"cell": {"a": 7.063, "b": 7.571, "c": 15.136, "beta": 106.34}, "sites": [["Ba", "4e", 0.1779, 0.1276, 0.3165], ["Mo", "4e", 0.2817, 0.1371, 0.6002], ["Mo", "4e", 0.3296, 0.6474, 0.6348], ["Mo", "4e", 0.3479, 0.6276, 0.4148], ["O", "4e", 0.1068, 0.1468, 0.6607], ["O", "4e", 0.111, 0.6113, 0.6617], ["O", "4e", 0.1464, 0.1297, 0.4877], ["O", "4e", 0.189, 0.6153, 0.3066], ["O", "4e", 0.1961, 0.636, 0.4909], ["O", "4e", 0.3439, 0.6127, 0.1195], ["O", "4e", 0.3663, 0.1205, 0.1149], ["O", "4e", 0.4318, 0.1128, 0.929], ["O", "4e", 0.4332, 0.6394, 0.9157], ["O", "4e", 0.4953, 0.135, 0.7577]], "relaxed_in": "r²SCAN", "starting_structure": "a calculated one from the Materials Project"}, "ground_state": {"method": "r²SCAN", "program": "dft", "energy_above_hull_meV_per_atom": 6, "magnetic_order": "none"}, "notes_on_the_results": {"notes": ["No barrier is given for O by vacancies, since one candidate hop's saddle wasn't reached or wasn't sought, and the learned potential's rough energy halfway along it, 0.20 eV in this supercell, leaves open that this hop gives a lower path, once 0.22 eV is allowed for that energy's error. The search ran in the learned potential PET-MAD, in a supercell of 112 atoms that repeats every 10.4 Å, with the crystal's lattice held. The vacancy is made by removing O²⁻, against a uniform background charge. As the potential relaxes it in this supercell, without DFT, the vacancy is lowest at O10. It is as low at O3, 0.01 eV higher at O3, 0.02 eV higher at O10 and 0.28 eV higher at O4. A plain vacancy at O1 or O2 or O5 or O6 or O7 or O9 isn't stable. In r²SCAN, O3 is the lowest, and O3 is as low, O10 is 0.05 eV higher, O10 is 0.05 eV higher, O4 is 0.29 eV higher, O4 is 0.29 eV higher, the split form on O1/O7 is 0.45 eV higher, the split form on O1/O7 is 0.45 eV higher and O8 is 0.61 eV higher. Energies are counted from the vacancy's lowest form, and the potential's values, in the same supercell, are in brackets. Those values, all of the potential's other figures below and the lengths of the hops come from structures that the potential relaxed and DFT didn't. The vacancy's hops calculated in r²SCAN are one from O3 to O10, in which 2 atoms move together, by 2.73 and 2.71 Å, with its saddle at 0.28 eV (0.34); another from O3 to O10, in which 2 atoms move together, by 2.73 and 2.71 Å, at 0.28 eV (0.33); one from O10 to the split form on O1/O7, in which 2 atoms move together, by 2.71 and 1.81 Å, at 0.29 eV (0.41); one from O3 to O10, in which 2 atoms move together, by 2.78 and 2.68 Å, at 0.49 eV (0.53); another from O3 to O10, in which 2 atoms move together, by 2.78 and 2.68 Å, at 0.49 eV (0.52); one from O10 to the split form on O1/O7, in which 2 atoms move, but not in step, by 2.73 and 1.01 Å, at 0.65 eV (0.53). The potential's own energies, on structures that it relaxed and DFT didn't, give 0.52 eV in this supercell. Taken as they stand, DFT's give a path along b at 0.49 eV. That figure is at best an upper limit, and doesn't count as a value. In the supercell the potential has 0.53 eV for the saddle that limits its own easiest path, and on the same structures, with no atom moved, a second potential, PET-OMat, has 0.54 eV.", "The remaining notes are on the crystal's structure and ground state.", "The crystal's relaxation began in space group P2_1 with 56 atoms in the primitive cell, and ended within 0.03 Å of the higher symmetry of space group P2_1/c."]}, "run_times": {"this_calculation": ["The learned potential PET-MAD, relaxations and nudged elastic bands for a vacancy's hops, then single points of the smaller cell in PET-OMat (111 atoms, at least 59 paths, minima and saddles relaxed again with 223 atoms): 5.3 h on 16 vCPUs (Intel Xeon).", "The learned potential PET-MAD, finite-difference Hessian to precondition DFT's steps, 15 runs (111 atoms): 98 s to 2.0 min each on 4 vCPUs, summing to 28 min.", "r²SCAN single point, 37 runs (111 atoms, 1 k-point, charged cell): 30 to 98 s each on 4 vCPUs, summing to 35 min.", "Together these used 88 vCPU-hours."]}}